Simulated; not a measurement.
{"formula": "CsYZnTe3", "space_group": "Cmcm", "property": "spin–orbit splittings at the band edges", "method": {"name": "r²SCAN with spin–orbit coupling", "program": "dft", "known_error": "In our tests on 11 semiconductors with no atom heavier than tellurium, r²SCAN's split-off energies were typically 5% under the measured ones (in Carrier and Wei, arXiv:cond-mat/0403409), while its gaps are usually too narrow, and its spin splittings have had only one test against measurement (Sakano et al., arXiv:1205.3005)."}, "notes": ["The bands, and so the gap, were made self-consistent with spin–orbit coupling, with no atom moved.", "The crystal has an inversion, which with time reversal keeps every level twofold, so no band's spins are split.", "Coordinates of k are in the reciprocal axes of the conventional cell.", "The remaining notes are on the crystal's structure and ground state.", "The gap in r²SCAN+rVV10 is typically 20 to 30% too narrow, by our tests.", "With spin–orbit coupling a gap in r²SCAN+rVV10 is usually too narrow, so it needn't be nearer the real one than the gap without."], "caution": "Some of these results are doubtful; see the notes after them.", "structure": {"cell": {"a": 4.385, "b": 16.731, "c": 11.638}, "sites": [["Cs", "4c", 0, 0.2557, 0.25], ["Y", "4a", 0, 0, 0], ["Zn", "4c", 0, 0.5404, 0.25], ["Te", "4c", 0, 0.9419, 0.25], ["Te", "8f", 0, 0.3768, 0.5574]], "relaxed_in": "r²SCAN+rVV10", "starting_structure": "a measured one from the Crystallography Open Database"}, "values": {"r²SCAN_gap_without_the_coupling_eV": 1.76, "r²SCAN_gap_with_the_coupling_eV": 1.55, "valence_top_at": "Γ", "conduction_bottom_at": "zone-boundary point k = (0, 1, 0)", "valence_spin_splitting_meV": 0, "valence_spin_splitting_coefficient_α_eV_Å": 0, "conduction_spin_splitting_meV": 0, "conduction_spin_splitting_coefficient_α_eV_Å": 0}, "ground_state": {"method": "r²SCAN+rVV10", "program": "dft", "energy_above_hull_meV_per_atom": 0, "magnetic_order": "none"}, "notes_on_the_results": {"notes": ["Without the coupling, the valence edge at Γ has three levels within 333 meV. With it, the second pair of levels there lies 239 meV lower than the first, and the third 447 meV lower. The closest fit to one threefold level has a split-off energy of 231 meV. That doesn't count as a value, since levels so far apart may be unrelated, and fit by chance.", "Without the coupling, the conduction edge isn't a threefold level that lies clear of the other bands, so it gets no split-off energy."]}, "run_times": {"this_property": ["r²SCAN single point, 2 runs (12 atoms): 15 s (24 k-points) and 24 s (120 k-points) on 4 vCPUs (AMD EPYC).", "r²SCAN single point with band energies (12 atoms, 24 k-points, bands at 48 k-points): 11 s on 16 vCPUs (AMD EPYC).", "r²SCAN single point with band energies (12 atoms, 24 k-points, bands at 8 k-points): 17 s on 4 vCPUs (AMD EPYC).", "r²SCAN+SOC single point with band energies (12 atoms, 24 k-points, with a search for the band edges over many further k-points): 20 s on 16 vCPUs (AMD EPYC).", "Together these used 12 vCPU-minutes."]}}